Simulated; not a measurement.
{"subject": "Diffusion of one Cu adatom on two layers of pseudomorphic Pt on Ru(0001)", "series": ["Adatoms on two layers of pseudomorphic Pt on Ru(0001), in which the adatom changes", "Cu adatoms on Ru(0001), with a pseudomorphic cap beneath them, in which the cap changes"], "substrate": "The cell has Pt₃₂Ru₄₈ and one adatom, in 10.79 × 10.79 Å at 60°, and is 24.0 Å high. It was cut from the hcp crystal (a = 2.697 Å in r²SCAN+rVV10, and r²SCAN+rVV10's c/a of 1.577), with close-packed rows along x, and its lowest 32 atoms are held. The added element's arrangement is a chosen model, begun on the sites that continue the metal's own stacking, and wasn't compared with others, such as mixed, clustered or misfitted ones. The clean slab was relaxed in each semilocal method, also from one random shake, which found nothing lower by over 0.02 eV. No other reconstruction was tried, whatever the real face does.", "method": {"r²SCAN+rVV10": "Plane-wave PAW in the DFT code, with a cutoff of 570 eV (the middle of a smooth one), 3 × 3 k-points centred on Γ, Gaussian smearing of 0.15 eV extrapolated to zero, and a dipole correction. Sites and saddles were run without spin, unless a test of each found a lower magnetic state. Each site and saddle is converged to 0.03 eV/Å on DFT's own forces, and each saddle's DFT curvature along its path is negative or nearly zero, unless a doubt says otherwise. Forces had an SCF tolerance of 1e-6 eV an atom, which is looser than the default. Each energy had the default, and the program's search for lower electronic states.", "PBEsol": "Converged in the same way at its own lattice constant (-0.2%), with a cutoff of 420 eV. Its points began at r²SCAN+rVV10's, and it had no search of its own for other sites or paths.", "RPBE": "Converged in the same way at its own lattice constant (+1.4%), with a cutoff of 420 eV. Its points began at r²SCAN+rVV10's, and it had no search of its own for other sites or paths.", "search": "The learned potential PET-MAD-S v1.6.0, corrected to this case's 10 r²SCAN+rVV10 points, proposed the structures. From 6 unlike places it found 2 sites and traced 2 paths between sites, and 4 exchanges with one surface atom, of which DFT followed the lowest if it came within about 0.6 eV of the hops. Every energy here is DFT's, but which sites a saddle joins, and the stability of each point in other directions, rest on that corrected potential. An exchange that DFT didn't follow can still end far below the adatom's lowest site.", "left_out": "The energies have no zero-point or thermal part, and no spin–orbit coupling. The cell is neutral, and the surface has no defects but those named."}, "known_errors": ["No measurement on a strained, capped, alloyed or partly covered metal was compared. Against 87 measured barriers on flat faces, mostly of metals, r²SCAN+rVV10's median error is 26% (0.08 eV), more often too high than too low, which misses our mark of 20%. Between cases that share an adatom or a substrate and differ by over 0.1 eV, it has the right order in 169 of 186 pairs, with a mean error of 47% of the mean difference. The measurements have errors too, and those of different laboratories sometimes differ severalfold. On the 67 that all three have, the median errors are 25% in r²SCAN+rVV10, 26% in PBEsol and 19% in RPBE.", "Against 26 measured adsorption energies of metal atoms, nearly all on metals, r²SCAN+rVV10's median error is 26% (0.53 eV; always guessing the measured median gives 15%), and it binds too strongly in 21. That misses our mark of 10%.", "A harder search from other starts, begun on another potential, was made for 24 random cases of this sort. It changed none of 31 barriers by over 0.03 eV, and 2 more had a value in only one of the searches. Rearranged structures are only met by chance, and it met one over 0.1 eV below the usual search's lowest in 1 of those cases. In one its lowest site was 1.6 eV (20%) higher.", "In 15 random cases on flat metals, two more layers with a finer k-mesh and more vacuum changed barriers by a mean of 0.01 eV (2% of their mean size) and at most 0.03 eV, and adsorption energies by a mean of 0.04 eV (1% or less of their mean size) and at most 0.14 eV. In 1 case the larger cell gave no barrier. In one more the two cells' lowest sites were unlike structures, 2.8 eV apart.", "In 11 random cases on flat metals, a wider cell changed barriers by a mean of 0.01 eV (3% of their mean size) and at most 0.07 eV, and adsorption energies by a mean of 0.04 eV (1% of their mean size) and at most 0.11 eV. In one more the two cells' lowest sites were unlike structures, 1.1 eV apart."], "meanings": "An adsorption energy is from the clean slab and the free atom, and is negative where the atom binds. A barrier for hopping is the highest saddle on the lowest route that was found from the adatom's lowest site to a copy of it, less that site's energy. A structure counts as rearranged, and not as a site, if an atom of the slab has left its place, or if the adatom lies over 2 Å below where it would touch the slab from above (by covalent radii).", "energies_eV": {"barrier for hopping, in the easiest direction": {"r²SCAN+rVV10": 0.164, "PBEsol": 0.162, "RPBE": 0.136}, "adsorption energy": {"r²SCAN+rVV10": -3.615, "PBEsol": -3.495, "RPBE": -2.679}}, "agreement_between_methods": ["The barrier for hopping spans 0.028 eV among these 3 methods, or 18% of their mean size.", "The adsorption energy spans 0.936 eV among these 3 methods, or 29% of their mean size.", "They agree on the sign of each energy that more than one of them gives."], "rates_per_second": {"about": "At 25, 100, 250 and 400 °C, for crossing one copy of that saddle from the site that its barrier counts from, by transition-state theory with no tunnelling or recrossing. Every method takes r²SCAN+rVV10's prefactors, which treat the adatom alone, on a held slab, as a quantum harmonic oscillator. The prefactors haven't been checked against measurements, and an error of 0.1 eV in a barrier changes a rate 49-fold at 25 °C and 5.6-fold at 400 °C.", "hopping, in the easiest direction": {"prefactor": "2.4e12, 2.4e12, 2.4e12, 2.4e12 (from vibrations of 3.1, 3.1 and 6.3 THz at the site, and 4.0 and 6.4 THz across the saddle)", "note": "The barrier is under 3 kT from 400 °C in r²SCAN+rVV10, PBEsol and RPBE. The motion is then no longer by separate hops, and the rate is only a scale.", "r²SCAN+rVV10": "4.0e9, 1.5e10, 6.3e10, 1.4e11", "PBEsol": "4.4e9, 1.6e10, 6.6e10, 1.5e11", "RPBE": "1.2e10, 3.5e10, 1.2e11, 2.3e11", "fastest_over_slowest": "3, 2.4, 1.9, 1.6"}}, "routes_in_r²SCAN+rVV10": {"barrier for hopping, in the easiest direction": "Routes of this height span the whole plane. On the corrected potential one of them has 2 moves, of 1.6 and 1.6 Å, and advances by (-1.4, -2.3) Å."}, "sites_and_saddles_in_r²SCAN+rVV10": {"lowest site": {"place": "an fcc hollow (above no atom of the second layer)", "nearest_neighbours_A": "3 Pt at 2.48", "height_over_the_clean_slab's_outermost_atom_A": 1.91, "most_displaced_atom_of_the_slab": "Pt, by 0.05 Å", "adatom's_Bader_charge_e": 0.41, "adatom's_Hirshfeld_moment_muB": 0.0, "change_in_the_work_function_eV": -0.65, "atoms_around_the_adatom_A": "Cu 0.00 0.00 0.00; Pt 0.00 1.60 -1.89; Pt 1.38 -0.80 -1.89; Pt -1.38 -0.80 -1.89; Pt 2.70 1.56 -1.90; Pt 0.00 -3.12 -1.90; Pt -2.70 1.56 -1.90"}, "saddle of the hop": {"energy_over_the_lowest_site_eV": 0.164, "place": "a bridge", "nearest_neighbours_A": "1 Pt at 2.41, 1 Pt at 2.42", "height_over_the_clean_slab's_outermost_atom_A": 1.92, "most_displaced_atom_of_the_slab": "Pt, by 0.09 Å", "adatom's_Bader_charge_e": 0.42, "adatom's_Hirshfeld_moment_muB": 0.0, "change_in_the_work_function_eV": -0.65, "adatom's_rough_share_of_the_motion_along_the_path": 0.93, "atoms_around_the_adatom_A": "Cu 0.00 0.00 0.00; Pt -0.74 1.20 -1.96; Pt 0.67 -1.24 -1.96; Pt 1.97 1.14 -1.84; Pt -2.05 -1.18 -1.85; Pt 3.35 -1.19 -1.92; Pt 0.64 3.50 -1.92; Pt -0.72 -3.54 -1.92; Pt -3.42 1.15 -1.92"}, "other site 1": {"energy_over_the_lowest_site_eV": 0.048, "place": "an hcp hollow (above an atom of the second layer)", "nearest_neighbours_A": "3 Pt at 2.48", "height_over_the_clean_slab's_outermost_atom_A": 1.93, "most_displaced_atom_of_the_slab": "Pt, by 0.04 Å", "adatom's_Bader_charge_e": 0.42, "adatom's_Hirshfeld_moment_muB": 0.0, "change_in_the_work_function_eV": -0.65, "atoms_around_the_adatom_A": "Cu 0.00 0.00 0.00; Pt 0.00 -1.59 -1.90; Pt 1.38 0.80 -1.90; Pt -1.38 0.80 -1.90; Pt 2.70 -1.56 -1.92; Pt 0.00 3.12 -1.92; Pt -2.70 -1.56 -1.92"}}, "clean_surface": {"work_function_eV": {"r²SCAN+rVV10": 5.85, "PBEsol": 5.85, "RPBE": 5.57}, "top_layer's_d_band_centre_from_the_Fermi_level_eV": {"r²SCAN+rVV10": {"Pt": -2.4}}}, "free_atom": {"moment_muB": {"r²SCAN+rVV10": 1.0, "PBEsol": 1.0, "RPBE": 1.0}}, "run_times": ["r²SCAN+rVV10 relaxation of a bulk metal in the DFT code (2 atoms): 12 s on 8 vCPUs (AMD EPYC).", "r²SCAN+rVV10 relaxation of a clean slab (80 atoms): 767 s on 16 vCPUs (AMD EPYC).", "search for sites and paths on the learned potential PET-MAD-S v1.6.0 (81 atoms): 218 s on 8 vCPUs (Intel Xeon).", "r²SCAN+rVV10 single points that steer the search in the DFT code, 2 runs (81 atoms): 119 to 256 s each on 16 vCPUs (AMD EPYC).", "search for sites and paths on the learned potential PET-MAD-S v1.6.0, corrected to the DFT points so far, 2 runs (81 atoms): 224 to 338 s each on 8 vCPUs (AMD EPYC).", "r²SCAN+rVV10 points that settle a minimum, and its search for lower states, in the DFT code, 2 runs (81 atoms): 1,532 to 4,161 s each on 16 vCPUs (Intel Xeon).", "r²SCAN+rVV10 points that settle a saddle, and its search for lower states, in the DFT code (81 atoms): 1,368 s on 16 vCPUs (Intel Xeon).", "r²SCAN+rVV10 single point of a clean slab, with the search for lower states, in the DFT code (80 atoms): 1,127 s on 16 vCPUs (AMD EPYC).", "r²SCAN+rVV10 states of a free atom in the DFT code (1 atoms): 40 s on 8 vCPUs (AMD EPYC).", "r²SCAN+rVV10 single points for the adatom's vibrations in the DFT code, 2 runs (81 atoms): 424 to 472 s each on 16 vCPUs (AMD EPYC, Intel Xeon).", "PBEsol relaxation of a bulk metal in the DFT code (2 atoms): 8 s on 8 vCPUs (AMD EPYC).", "PBEsol relaxation of a clean slab, 2 runs (80 atoms): 22 to 273 s each on 16 vCPUs (AMD EPYC).", "PBEsol single point of a clean slab, with the search for lower states, in the DFT code (80 atoms): 273 s on 16 vCPUs (AMD EPYC).", "PBEsol states of a free atom in the DFT code (1 atoms): 11 s on 8 vCPUs (AMD EPYC).", "PBEsol points that settle a minimum, and its search for lower states, in the DFT code, 2 runs (81 atoms): 300 to 694 s each on 16 vCPUs (AMD EPYC, Intel Xeon Platinum 8488C).", "PBEsol points that settle a saddle, and its search for lower states, in the DFT code (81 atoms): 533 s on 16 vCPUs (Intel Xeon 6975P-C).", "RPBE relaxation of a bulk metal in the DFT code (2 atoms): 8 s on 8 vCPUs (AMD EPYC).", "RPBE relaxation of a clean slab, 2 runs (80 atoms): 22 to 279 s each on 16 vCPUs (AMD EPYC).", "RPBE single point of a clean slab, with the search for lower states, in the DFT code (80 atoms): 388 s on 16 vCPUs (AMD EPYC).", "RPBE states of a free atom in the DFT code (1 atoms): 11 s on 8 vCPUs (AMD EPYC).", "RPBE points that settle a minimum, and its search for lower states, in the DFT code, 2 runs (81 atoms): 450 to 713 s each on 16 vCPUs (AMD EPYC, Intel Xeon).", "RPBE points that settle a saddle, and its search for lower states, in the DFT code (81 atoms): 401 s on 16 vCPUs (AMD EPYC)."]}